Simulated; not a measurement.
{"formula": "Sr2NbN3", "space_group": "Cmc2_1", "property": "piezoelectric response", "method": {"name": "r²SCAN, from the Berry phases and stresses of strained cells, the Born charges and the vibrations at Γ, at 0 K", "program": "dft", "known_error": "In our tests of r²SCAN on three crystals like wurtzite, d₃₃ was 2 to 20% from the measured one, and a soft crystal's coefficients, or those whose electrons' and atoms' parts largely cancel, can be much further off."}, "notes": ["The coefficients are the independent ones of one domain, in Voigt's notation, with x along a and y in the plane of a and b. e is for a held strain, and d for a free crystal. Both change sign in the inverted crystal.", "The remaining notes are on the crystal's structure and ground state.", "The gap in r²SCAN is typically 20 to 30% too narrow, by our tests."], "caution": "The crystal's structure or ground state is in some doubt; see the notes after the results.", "values": {"largest_longitudinal_e_C_per_m2": 1.09, "largest_longitudinal_d_pC_per_N": 22.9, "largest_shear_d_pC_per_N": 26.3, "size_of_hydrostatic_d_pC_per_N": 5.2, "largest_longitudinal_g_mV_m_per_N": 148, "largest_thickness_coupling_k2_percent": 8.7, "largest_shear_thickness_coupling_k2_percent": 14.1, "largest_clamped_film_e31f_C_per_m2": 1.25, "largest_harvesting_figure_GPa": 11.7, "e_C_per_m2": {"e15": -0.2, "e24": -0.12, "e31": -0.42, "e32": -0.46, "e33": 1.09}, "d_pC_per_N": {"d15": -4.4, "d24": -2.2, "d31": -6.9, "d32": -10.7, "d33": 22.9}, "elastic_constants_GPa": {"C11": 138, "C12": 83.4, "C13": 62.4, "C22": 145, "C23": 73.4, "C33": 101, "C44": 53.7, "C55": 46.7, "C66": 18.2}}, "structure": {"cell": {"a": 11.788, "b": 6.886, "c": 5.557}, "sites": [["Sr", "8b", 0.1611, 0.1704, 0], ["Nb", "4a", 0, 0.3446, 0.5278], ["N", "4a", 0, 0.3911, 0.8766], ["N", "8b", 0.1365, 0.1977, 0.4704]], "relaxed_in": "r²SCAN", "starting_structure": "a guess, made by putting other elements into a known structure and scaling its cell"}, "ground_state": {"method": "r²SCAN", "program": "dft", "energy_above_hull_meV_per_atom": 0, "magnetic_order": "none"}, "notes_on_the_results": {"notes": ["The longitudinal e is largest in size along c, at +1.09 C/m². Of that, −0.61 comes from the electrons with the atoms held, and +1.70 from the atoms' shifts.", "A plate's most nearly longitudinal thickness vibration has a coupling k² of up to 8.7%, with the plate's normal along c. Along it, the static permittivity with the cell held is 13.8, and the stiffness against stretching is 101 GPa. A shear thickness vibration's k² is up to 14.1%, with the normal along (x, y, z) = (0.00, 0.57, 0.82). Its motion is along (x, y, z) = (0.00, 0.73, −0.69), with an e of 0.68 C/m² in size and a stiffness at zero field of 25.1 GPa. The static permittivity along that normal is 12.6.", "In a film that its substrate holds in the plane, the transverse coefficient e₃₁,f, which is the charge on its faces for a stretch in the plane, is up to 1.25 C/m² in size, with the film's normal along c. With that normal, e₃₁,f is −1.25 C/m² for a stretch along (x, y, z) = (0.00, 1.00, 0.00), against −1.10 for one across that. Of the −1.25, +0.83 comes from the electrons with the atoms held, and −2.08 from the atoms' shifts. The harvesting figure e₃₁,f²/ε is up to 11.7 GPa, with the normal along c, where the film's relative permittivity is 15.1.", "In size, the largest longitudinal d is 22.9 pC/N, along c. The largest voltage coefficient g of a plate with electrodes on its faces, which is d over the free crystal's permittivity, both along its normal, is 148 mV m/N, along c. The largest shear coefficient of any cut is 26.3 pC/N in size, with the field along (x, y, z) = (0.00, 0.57, 0.82), and the shear in a plane that contains the field. The hydrostatic coefficient, which is the polarisation that an equal pressure on all sides gives, is 5.2 pC/N in size. For a field along the polar axis, in whichever sense gives the larger result, the least of the three principal strain coefficients is −10.7 pC/N.", "The remaining notes are on the crystal's structure and ground state.", "The crystal's relaxation moved far from the starting structure."]}, "run_times": {"this_property": ["r²SCAN DFPT Γ-point phonons, permittivity and Born charges with their ground state (12 atoms, 72 k-points, further k-points of its own for the field's response): 32 s on 16 vCPUs (Intel Xeon).", "r²SCAN single point with Berry-phase polarisation, 7 runs (12 atoms, 80 k-points): 25 to 31 s each on 4 vCPUs (Intel Xeon), summing to 3.3 min.", "Together these used 22 vCPU-minutes."]}}